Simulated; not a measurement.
{"formula": "C8H8BrNO", "space_group": "P-1", "property": "effective masses", "method": {"name": "r²SCAN+rVV10 without spin–orbit coupling or phonons, as the bare bands' conductivity masses, averaged over each edge's carriers at 300 K", "program": "The DFT code and BoltzTraP2 26.3.1"}, "notes": ["A carrier's mass is the harmonic mean over directions.", "The distance to the next band is the least at one k-point, among the states within 0.1 eV of the edge.", "A density-of-states mass gives the effective density of states at 300 K, and can lie under the conductivity mass where a band isn't parabolic.", "Values are capped at 50 mₑ. A heavier mass is only rough, and the interpolation's noise can make it far too light.", "Coordinates of k are in the reciprocal axes of the conventional cell.", "The remaining notes are on the crystal's structure and ground state.", "In a crystal of molecules, the gap in r²SCAN+rVV10 was typically 35 to 45% narrower than by G₀W₀ in our tests."], "structure": {"cell": {"a": 9.109, "b": 9.099, "c": 10.891, "alpha": 100.34, "beta": 102.58, "gamma": 110.54}, "sites": [["C", "2i", 0.0209, 0.1633, 0.3447], ["C", "2i", 0.0329, 0.2006, 0.1243], ["C", "2i", 0.0976, 0.1837, 0.4751], ["C", "2i", 0.113, 0.2139, 0.2609], ["C", "2i", 0.1198, 0.31, 0.0521], ["C", "2i", 0.1875, 0.6071, 0.4977], ["C", "2i", 0.2333, 0.6047, 0.6274], ["C", "2i", 0.2474, 0.7544, 0.4678], ["C", "2i", 0.2685, 0.2529, 0.522], ["C", "2i", 0.2849, 0.2808, 0.3109], ["C", "2i", 0.2954, 0.6193, 0.9177], ["C", "2i", 0.3434, 0.7463, 0.7265], ["C", "2i", 0.3538, 0.8979, 0.5647], ["C", "2i", 0.3633, 0.2992, 0.4407], ["C", "2i", 0.4031, 0.893, 0.693], ["C", "2i", 0.3987, 0.7405, 0.8623], ["H", "2i", 0.0255, 0.1491, 0.5403], ["H", "2i", 0.0415, 0.3671, 0.0097], ["H", "2i", 0.1122, 0.8876, 0.6912], ["H", "2i", 0.1054, 0.4954, 0.4218], ["H", "2i", 0.1397, 0.2391, 0.9699], ["H", "2i", 0.173, 0.5449, 0.8492], ["H", "2i", 0.1846, 0.4897, 0.6506], ["H", "2i", 0.2367, 0.4055, 0.1156], ["H", "2i", 0.2898, 0.9991, 0.0858], ["H", "2i", 0.284, 0.6843, 1.0074], ["H", "2i", 0.2935, 0.0745, 0.9099], ["H", "2i", 0.3546, 0.5391, 0.9447], ["H", "2i", 0.3599, 0.3181, 0.2483], ["H", "2i", 0.3961, 1.0127, 0.5406], ["H", "2i", 0.4839, 1.0056, 0.7686], ["H", "2i", 0.4963, 0.3511, 0.4779], ["O", "2i", 0.1784, 0.9086, 0.0588], ["O", "2i", 0.406, 0.162, 0.9431], ["N", "2i", 0.1156, 0.9079, 0.9305], ["N", "2i", 0.4554, 0.1538, 0.0704], ["Br", "2i", 0.18, 0.7649, 0.293], ["Br", "2i", 0.3729, 0.2889, 0.7026]], "relaxed_in": "r²SCAN+rVV10", "starting_structure": "a measured one from the Crystallography Open Database"}, "values": {"electron_mass_mₑ": 9.6, "electron_masses_by_direction_mₑ": {"at 20° from the normal to the ac plane": 6.3, "at 17° from [1−11]": 12, "at 21° from [1−1−1]": 14}, "electron_density_of_states_mass_mₑ": 8.5, "effective_density_of_conduction_states_at_300_K_per_cm3": 6.2e+20, "conduction_bottom_at": "near k = (0.17, 0.33, 0.06)", "distance_to_the_next_conduction_band_eV": 0.0, "hole_mass_mₑ": 24, "hole_masses_by_direction_mₑ": {"at 20° from the normal to the bc plane": 12, "at 15° from [011]": 30, "at 26° from b": "over 50"}, "hole_density_of_states_mass_mₑ": 12, "effective_density_of_valence_states_at_300_K_per_cm3": 1e+21, "valence_top_at": "zone-boundary point k = (0, 0.5, −0.5)", "distance_to_the_next_valence_band_eV": 0.0}, "ground_state": {"method": "r²SCAN+rVV10", "program": "dft", "energy_above_hull_meV_per_atom": 333, "magnetic_order": "none"}, "notes_on_the_results": {"notes": ["Holes, whose edge lies at the zone-boundary point k = (0, 0.5, −0.5): 12.2 mₑ at 20° from the normal to the bc plane, 29.5 at 15° from [011] and 130 at 26° from b, with a harmonic mean of 24.3. Their density-of-states mass, with all bands and valleys, is 11.9 mₑ. At the edge's own wavevector, the next band lies 0.13 eV lower. Among the states within 0.1 eV of the edge, that vertical distance falls to zero."], "on_the_method": {"known_error": "We have no test on crystals of molecules or on bands as narrow as its electrons' and holes', whose masses depend strongly on the functional, and whose real carriers often hop as small polarons."}}, "run_times": {"this_property": ["r²SCAN+rVV10 single point with band energies, 6 runs (76 atoms, 18 k-points): from 15 s (bands at 2 k-points) to 90 s (bands at 320 k-points) on 16 vCPUs, summing to 4.8 min.", "BoltzTraP2, band interpolation and Boltzmann transport (76 atoms, 8 bands, 330 irreducible k-points): 3 s on 4 vCPUs (AMD EPYC).", "Together these used 77 vCPU-minutes."]}}